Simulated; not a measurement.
{"material": "amorphous Ti₃₅Zr₃₃Si₃₂ oxide", "family": "amorphous high-κ oxides", "design": {"base": "Zr", "second": "Ti", "second_percent": 35, "third": "Si", "third_percent": 32, "fourth": null, "fourth_percent": 0, "nitrogen": 0}, "nominal_atomic_percent": {"O": 66.67, "Si": 10.67, "Ti": 11.67, "Zr": 11.0}, "method": "One cell of this glass, which learned potentials quenched from the melt and DFT then relaxed. One cell's values scatter about the glass's. Springs kept the hot anions from pairing. So fast a quench leaves more disorder than a real glass has, and the composition may really crystallise or unmix. VASP then calculated the cells in r²SCAN+rVV10 at one k-point, without spin. A cell counts as relaxed if no force is over 0.15 eV/Å. A learned potential proposes how the ions follow a strain or a field, and directions in which it slides are pinned. That can leave one cell's modulus a fifth too high. The moduli are Voigt's averages, an upper bound. Neighbours are counted within 1.32 times the cation's usual distance to its three nearest anions, and their means are over the cations. The mean bond length averages each kind of bond's median. The formation energy is from the elements' crystals and molecules, whose runs had their own cutoff and k-meshes, with no correction. The electrons' responses are plain r²SCAN's. The spectrum is of independent electrons on a finer mesh, with the empty bands raised by HSE06's shift. Tauc's line is fitted where α is 30,000 to 200,000 per cm, and no gap is given where it ends well below the cells' lowest transitions. The index is at 633 nm, from ε∞ in a finite field, with that spectrum's dispersion.", "check_against_measurements": {"summary": "Against measurements on dense films and bulk glasses of oxides and oxynitrides, this method's mean error, and its root-mean-square error in a change, were: density 1% low and 5% (45 cases); Young's modulus 18% low and 21% (29 cases); index 1% high and 3% (34 cases); dielectric constant κ 3% low and 37% (76 cases); Tauc gap 13% low and 23% (31 cases, and 1 with no value). Over amorphous materials of all sorts, they were 1% high and 2% for 50 bond lengths, and 1% high and 13% for 53 coordination numbers. No formation energy or thermal conductivity was compared.", "properties": {"density": {"bar": "met", "least_change_taken_as_resolved": "12%"}, "Young's modulus": {"bar": "missed, with an error in a change of 21% (23% among films), against a bar of 11% and 64% for predicting no change", "least_change_taken_as_resolved": "26%"}, "refractive index": {"bar": "missed, with an error in a change of 4.1% among films, against a bar of 3.5% and 19% for predicting no change", "least_change_taken_as_resolved": "7%"}, "dielectric constant κ": {"bar": "missed, with an error in a change of 37% (45% among films), against a bar of 15% and 90% for predicting no change", "least_change_taken_as_resolved": "57%"}, "Tauc gap": {"bar": "missed, with an error in a change of 23%, against a bar of 9% and 39% for predicting no change", "least_change_taken_as_resolved": "26%"}, "mean bond length": {"bar": "missed, with an error in a change of 2.7% among films, against a bar of 2% and 22% for predicting no change", "least_change_taken_as_resolved": "4%"}, "mean coordination number": {"bar": "missed, with an error in a change of 13% (15% among films), against a bar of 10% and 69% for predicting no change", "least_change_taken_as_resolved": "17%"}}}, "known_limit": "In the comparison with measurements, five of nine films with much La or Zr had a calculated κ of 1.6 to 1.8 times the measured one, though two of LaLuO₃ had a third too little. So a rise in κ that comes from adding either may not be real.", "atoms_in_the_cell": {"O": 68, "Si": 11, "Ti": 12, "Zr": 11}, "density_g_per_cm3": 3.958, "youngs_modulus_gpa": 110.968, "mean_coordination": 5.324, "mean_bond_length_angstrom": 1.933, "formation_energy_ev_per_atom": -3.292, "static_dielectric_constant": 17.346, "refractive_index": 2.053, "tauc_gap_ev": 4.407, "bulk_modulus_gpa": 88.758, "shear_modulus_gpa": 42.957, "electronic_dielectric_constant": 4.05, "hse06_gap_between_levels_at_gamma_ev": 4.201, "failures": [], "structure_from_the_learned_potential": {"cubic_cell_side_angstrom": 10.776, "positions_angstrom": {"O": [[5.298, 9.859, 2.51], [7.543, 8.359, 6.881], [1.953, 7.955, 6.371], [2.063, 3.795, 2.112], [0.825, 4.46, 5.881], [8.112, 1.275, 0.968], [4.438, 4.116, 0.01], [6.681, 3.489, 6.613], [10.117, 7.767, 7.211], [9.108, 2.157, 9.602], [3.729, 0.144, 6.507], [8.888, 7.206, 1.85], [10.406, 4.131, 0.44], [7.996, 4.744, 4.467], [5.505, 9.758, 8.308], [6.731, 2.536, 9.54], [10.102, 4.233, 8.444], [7.349, 1.875, 4.588], [2.307, 10.086, 0.566], [0.68, 1.476, 0.492], [8.581, 2.045, 7.083], [5.746, 9.566, 5.168], [1.252, 6.242, 8.077], [9.407, 2.806, 2.62], [4.994, 7.082, 4.096], [2.544, 2.673, 6.863], [2.983, 9.301, 4.23], [1.286, 0.459, 2.686], [0.868, 7.522, 1.606], [3.406, 7.64, 2.003], [9.962, 9.811, 1.03], [2.017, 6.725, 4.126], [4.026, 1.295, 3.769], [0.512, 9.055, 4.467], [8.373, 5.252, 7.063], [1.193, 0.743, 5.291], [0.451, 1.558, 8.133], [7.742, 7.673, 4.372], [3.312, 1.628, 1.079], [4.671, 7.635, 6.952], [6.028, 5.833, 5.855], [3.949, 5.846, 8.906], [9.943, 6.667, 4.96], [5.719, 2.67, 1.767], [9.791, 0.136, 3.68], [9.985, 9.683, 8.789], [5.561, 3.922, 4.051], [6.17, 0.97, 6.824], [6.059, 0.517, 10.75], [10.483, 5.271, 2.822], [7.933, 0.107, 9.058], [2.925, 8.14, 8.85], [2.488, 5.951, 0.286], [1.54, 10.145, 7.819], [9.076, 7.364, 10.016], [8.122, 4.8, 1.861], [7.341, 8.9, 0.214], [5.972, 6.832, 1.561], [6.507, 7.285, 9.258], [4.024, 5.338, 2.73], [2.2, 3.796, 9.536], [4.247, 1.296, 8.756], [7.762, 4.883, 9.819], [0.718, 8.163, 10.013], [9.435, 10.438, 6.395], [4.589, 8.688, 10.629], [3.362, 5.221, 6.351], [3.075, 3.824, 4.513]], "Si": [[0.561, 10.681, 4.082], [3.248, 4.929, 10.055], [4.91, 0.351, 7.606], [7.28, 4.847, 5.947], [7.64, 1.298, 10.166], [2.34, 3.951, 5.951], [1.939, 8.189, 4.772], [1.972, 0.715, 1.18], [9.707, 4.214, 1.855], [4.69, 6.85, 2.5], [7.226, 1.976, 6.193]], "Ti": [[5.83, 9.665, 0.791], [2.925, 6.685, 7.522], [2.025, 0.888, 6.885], [8.247, 3.731, 8.616], [6.093, 7.925, 5.67], [8.832, 6.301, 3.559], [4.937, 8.102, 8.793], [4.453, 10.368, 4.076], [4.518, 5.243, 4.711], [10.187, 8.096, 0.689], [9.625, 0.612, 7.946], [0.803, 8.598, 8.221]], "Zr": [[9.193, 8.611, 5.608], [8.071, 8.808, 8.932], [2.534, 8.157, 0.198], [7.521, 6.502, 0.304], [4.847, 2.196, 10.439], [7.204, 3.11, 3.008], [1.812, 5.76, 2.332], [0.398, 3.008, 9.693], [9.852, 0.848, 1.793], [10.449, 5.672, 6.926], [3.83, 3.029, 2.709]]}}, "structure_relaxed_by_dft": {"cubic_cell_side_angstrom": 10.766, "positions_angstrom": {"O": [[5.271, 9.848, 2.508], [7.528, 8.339, 6.87], [1.909, 7.943, 6.386], [2.056, 3.773, 2.098], [0.806, 4.439, 5.855], [8.086, 1.273, 0.986], [4.463, 4.138, 0.044], [6.627, 3.472, 6.548], [10.092, 7.753, 7.246], [9.112, 2.14, 9.61], [3.732, 0.142, 6.485], [8.874, 7.204, 1.846], [10.411, 4.147, 0.424], [7.993, 4.744, 4.453], [5.5, 9.739, 8.308], [6.736, 2.537, 9.521], [10.099, 4.209, 8.436], [7.363, 1.858, 4.572], [2.284, 10.079, 0.517], [0.686, 1.484, 0.493], [8.558, 2.065, 7.095], [5.748, 9.574, 5.158], [1.266, 6.159, 8.074], [9.417, 2.815, 2.61], [4.983, 7.08, 4.104], [2.555, 2.692, 6.866], [2.972, 9.287, 4.251], [1.313, 0.446, 2.684], [0.861, 7.516, 1.605], [3.392, 7.661, 2.01], [9.963, 9.814, 1.022], [2.005, 6.716, 4.127], [4.038, 1.302, 3.77], [0.494, 9.053, 4.472], [8.356, 5.207, 7.064], [1.195, 0.749, 5.301], [0.455, 1.567, 8.12], [7.741, 7.673, 4.357], [3.326, 1.612, 1.069], [4.661, 7.639, 6.936], [6.027, 5.838, 5.85], [3.963, 5.839, 8.893], [9.925, 6.661, 4.977], [5.721, 2.661, 1.748], [9.794, 0.17, 3.671], [9.981, 9.708, 8.799], [5.571, 3.928, 4.015], [6.18, 0.949, 6.823], [6.042, 0.522, 10.725], [10.475, 5.283, 2.816], [7.917, 0.104, 9.047], [2.923, 8.117, 8.836], [2.489, 5.947, 0.288], [1.57, 10.158, 7.834], [9.056, 7.368, 10.013], [8.12, 4.798, 1.847], [7.327, 8.9, 0.227], [5.954, 6.817, 1.575], [6.506, 7.285, 9.26], [3.997, 5.348, 2.737], [2.25, 3.757, 9.545], [4.236, 1.29, 8.739], [7.764, 4.885, 9.82], [0.712, 8.137, 9.994], [9.428, 10.422, 6.393], [4.591, 8.655, 10.619], [3.351, 5.231, 6.326], [3.086, 3.812, 4.5]], "Si": [[0.57, 10.682, 4.082], [3.266, 4.927, 10.056], [4.911, 0.338, 7.595], [7.267, 4.833, 5.931], [7.629, 1.29, 10.164], [2.333, 3.955, 5.927], [1.918, 8.177, 4.781], [1.976, 0.711, 1.171], [9.709, 4.224, 1.842], [4.667, 6.859, 2.506], [7.216, 1.969, 6.178]], "Ti": [[5.811, 9.659, 0.784], [2.897, 6.667, 7.522], [2.042, 0.908, 6.889], [8.244, 3.718, 8.628], [6.069, 7.924, 5.673], [8.816, 6.302, 3.558], [4.924, 8.075, 8.782], [4.442, 10.358, 4.076], [4.532, 5.229, 4.701], [10.175, 8.095, 0.69], [9.615, 0.62, 7.943], [0.789, 8.633, 8.226]], "Zr": [[9.18, 8.592, 5.609], [8.052, 8.798, 8.918], [2.534, 8.146, 0.203], [7.504, 6.493, 0.312], [4.84, 2.21, 10.419], [7.212, 3.086, 2.985], [1.793, 5.747, 2.334], [0.422, 3.001, 9.683], [9.852, 0.869, 1.786], [10.43, 5.654, 6.922], [3.831, 3.028, 2.691]]}}, "run_times": ["melt and quench on the learned potential PET-MAD-S 1.6 (with VASP's single points, to correct its pressure), 6 runs (96 to 102 atoms): 3,944 to 8,823 s each on 4 vCPUs (AMD EPYC, Intel Xeon).", "r²SCAN+rVV10 relaxation in VASP, 6 runs (96 to 102 atoms): 359 to 9,798 s each on 16 vCPUs (AMD EPYC, Intel Xeon).", "r²SCAN response to a field in VASP, 4 runs (96 to 102 atoms): 942 to 2,407 s each on 16 vCPUs (AMD EPYC, Intel Xeon).", "r²SCAN+rVV10 force constants in VASP, 4 runs (96 to 102 atoms): 300 to 1,232 s each on 16 vCPUs (AMD EPYC, Intel Xeon).", "r²SCAN+rVV10 elastic constants in VASP, 5 runs (96 to 102 atoms): 818 to 1,726 s each on 16 vCPUs (AMD EPYC, Intel Xeon).", "HSE06 levels in VASP, 4 runs (96 to 102 atoms): 186 to 260 s each on 16 vCPUs (AMD EPYC, Intel Xeon).", "r²SCAN optical spectrum in VASP, 4 runs (96 to 102 atoms): 861 to 1,072 s each on 16 vCPUs (AMD EPYC).", "r²SCAN response to a field in VASP (again, by damped steps, as the Born charges had missed their sum rule) (102 atoms): 4,706 s on 16 vCPUs (Intel Xeon).", "r²SCAN+rVV10 elastic constants in VASP, with no result: 1,553 s on 16 vCPUs (AMD EPYC)."]}